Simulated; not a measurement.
{"formula": "Sc3Au4Ge2Si2", "space_group": "Immm", "property": "electric field gradients and quadrupole couplings", "method": {"name": "r²SCAN", "program": "dft", "known_error": "These runs use's own PAW data, which differ from the ground state's."}, "notes": ["The gradients are for atoms at rest. Vzz is the tensor's principal value of largest size. A coupling is the size of eQVzz/h, for the isotope's tabulated quadrupole moment Q (Stone, IAEA, INDC(NDS)-0833, 2021). A site's number counts its element's sites in the structure's order.", "Spin–orbit coupling is left out, which can move the gradients at and beside Au. In our tests it moved some heavy elements' by next to nothing, and Bi's in Bi₂Se₃ by over half."], "caution": "Some of these results are doubtful; see the notes after them.", "values": {"sites": {"Sc1": {"Vzz_1e21_V_per_m2": 0.73, "asymmetry": 0.05, "isotope": "45Sc", "quadrupole_coupling_size_MHz": 3.86, "highest_NQR_line_MHz": 0.827}, "Sc2": {"Vzz_1e21_V_per_m2": 0.88, "asymmetry": 0.59, "isotope": "45Sc", "quadrupole_coupling_size_MHz": 4.67, "highest_NQR_line_MHz": 0.963}, "Au": {"Vzz_1e21_V_per_m2": -8.4, "asymmetry": 0.29, "Vzz_axis": "at 51° to its shortest bond (to Ge)", "isotope": "197Au", "quadrupole_coupling_size_MHz": 111, "highest_NQR_line_MHz": 56.3}, "Ge": {"Vzz_1e21_V_per_m2": 5.58, "asymmetry": 0.97, "isotope": "73Ge", "quadrupole_coupling_size_MHz": 26.4, "highest_NQR_line_MHz": 4.05}, "Si": {"Vzz_1e21_V_per_m2": 2.33, "asymmetry": 0.64}}}, "structure": {"cell": {"a": 4.12, "b": 6.846, "c": 13.964}, "sites": [["Sc", "2a", 0, 0, 0], ["Sc", "4j", 0.5, 0, 0.3772], ["Au", "8l", 0, 0.2956, 0.3282], ["Ge", "4h", 0, 0.1855, 0.5], ["Si", "4i", 0, 0, 0.2164]], "relaxed_in": "r²SCAN", "starting_structure": "a calculated one from the Open Quantum Materials Database"}, "ground_state": {"method": "r²SCAN", "program": "dft", "energy_above_hull_meV_per_atom": 80, "magnetic_order": "none"}, "notes_on_the_results": {"notes": ["By Löwdin's projections in the DFT code, Au's d orbitals hold 9.58 electrons, and dxy + dx²−y² − (dxz + dyz)/2 − dz² is +0.03, with z along the axis of Vzz. These counts move charge from anions to cations, so they compare only between sites with like neighbours, and to about 0.03 electron. A positive imbalance makes Vzz more positive, but uneven p orbitals, which aren't counted, often outweigh it.", "The gradient at Au is less sure than the known error says. Those of linear gold(I) were 11 to 38% too small, and those of square-planar gold(III) up to 1.9 mm/s off, most of all where the measured one is near zero.", "At Sc1, Sc2, Ge and Si, a coarser mesh of k-points may change the gradient by up to a quarter, or by 0.04 × 10²¹ V/m² where it is small.", "Where the asymmetry is near 1, Vzz's sign and axis say little."]}, "run_times": {"this_property": ["r²SCAN single point with electric field gradients (11 atoms, 1,024 k-points): 2.2 min on 4 vCPUs (Intel Xeon).", "r²SCAN single point with electric field gradients on a coarser k-mesh as a check (11 atoms, 480 k-points): 42 s on 4 vCPUs (Intel Xeon).", "r²SCAN single point (11 atoms, 480 k-points): 40 s on 4 vCPUs (AMD EPYC).", "Together these used 14 vCPU-minutes."]}}